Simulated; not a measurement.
{"material": "amorphous Zn₅₈Si₃₀W₁₂ oxide", "nominal_atomic_percent": {"O": 60.63, "Si": 11.81, "W": 4.72, "Zn": 22.83}, "how_its_cells_were_made": "The learned potential PET-MAD-S 1.6 cooled 6 melts of about 101 atoms (starting temperature 3500 to 4000 K) at 78 to 87 K/ps, with its pressure corrected to DFT's, to 45% of their starting temperature, and then to 300 K in a few ps. VASP, in r²SCAN+rVV10 without spin, then relaxed each glass's atoms and volume at 0 K. Springs kept the hot anions from pairing. So fast a quench leaves more disorder than a real glass has, and the composition may really crystallise or unmix.", "cell": "Number 2 of 6. One cell's values scatter about the glass's.", "atoms_in_the_cell": {"O": 62, "Si": 12, "W": 5, "Zn": 23}, "structure": {"method": "A learned potential's quench, last relaxed in r²SCAN+rVV10 by our DFT code.", "cubic_cell_side_angstrom": 10.921, "positions_angstrom": {"O": [[6.66, 7.85, 5.47], [0.06, 8.2, 7.67], [0.51, 8.05, 10.8], [5.8, 7.59, 1.29], [4.36, 0.77, 8.43], [7.55, 5.3, 5.28], [8.38, 7.59, 7.63], [6.35, 1.09, 2.11], [0.05, 3.38, 8.37], [3.46, 4.61, 5.29], [4.16, 8.42, 3.23], [7.54, 2.72, 6.65], [3.13, 7.4, 10.7], [7.94, 0.59, 4.32], [9.4, 9.14, 5.6], [3.2, 3.19, 7.46], [6.76, 6.13, 9.71], [8.84, 7.7, 0.24], [10.28, 8.52, 2.26], [8.14, 10.07, 2.01], [1.79, 9.67, 4.71], [1.7, 9.98, 9.78], [3.61, 6.18, 2.19], [10.36, 4.32, 3.41], [8.16, 7.17, 3.41], [4.46, 5.17, 10.31], [1.53, 1.68, 9.73], [2.55, 0.88, 6.2], [5.72, 6.26, 3.62], [6.85, 0.5, 9.54], [3.79, 0.15, 3.06], [0.03, 2.82, 0.21], [2.56, 9.53, 7.35], [9.5, 0.92, 6.96], [2.09, 2.71, 4.4], [10.09, 6.68, 5.7], [3.93, 9.99, 0.27], [9.12, 9.9, 9.07], [6.64, 4.19, 0.6], [6.18, 9.89, 3.62], [4.52, 3.49, 2.64], [5.61, 8.39, 8.79], [8.79, 2.04, 8.97], [1.85, 4.44, 10.01], [6.07, 3.68, 8.88], [10.6, 0.14, 0.35], [10.53, 6.0, 1.31], [3.14, 7.25, 5.48], [4.32, 10.0, 5.4], [8.68, 4.67, 7.81], [10.13, 3.21, 5.78], [0.85, 6.56, 3.54], [7.08, 10.53, 7.1], [5.23, 5.81, 6.83], [4.94, 2.17, 0.39], [1.9, 1.13, 1.42], [1.69, 4.5, 2.03], [1.91, 9.14, 1.95], [7.13, 3.21, 3.21], [2.73, 6.0, 7.57], [4.94, 2.23, 5.3], [10.79, 0.68, 3.61]], "Si": [[10.32, 7.57, 0.94], [7.22, 0.05, 2.95], [4.87, 7.09, 2.53], [3.7, 5.94, 6.24], [9.69, 7.89, 6.71], [6.03, 4.76, 10.09], [4.57, 9.89, 3.8], [2.77, 10.19, 5.91], [0.74, 1.32, 0.31], [7.06, 6.61, 4.47], [0.41, 5.32, 2.56], [0.84, 3.24, 9.77]], "W": [[8.21, 0.32, 8.37], [3.29, 2.59, 5.79], [9.32, 3.06, 7.45], [5.97, 2.98, 1.85], [2.44, 9.0, 0.25]], "Zn": [[1.74, 0.05, 3.13], [2.55, 0.36, 8.59], [7.64, 8.14, 1.75], [0.15, 2.61, 4.03], [8.3, 7.2, 9.45], [6.68, 4.48, 7.03], [9.45, 4.96, 5.04], [10.87, 9.26, 9.35], [3.33, 4.65, 8.77], [10.03, 7.65, 3.97], [5.45, 1.93, 9.44], [6.99, 2.28, 4.92], [6.29, 7.44, 7.32], [2.22, 7.86, 3.83], [1.89, 7.7, 7.23], [3.85, 0.83, 1.2], [5.16, 7.37, 10.33], [2.77, 5.39, 0.57], [7.41, 9.61, 5.45], [9.86, 0.17, 5.23], [3.07, 4.6, 3.38], [10.05, 10.48, 2.05], [5.3, 10.14, 8.49]]}}, "density": {"method": "The volume that VASP's r²SCAN+rVV10 gave after the learned potential's quench.", "known_error": "It was 4% from the measured density (root mean square) in 45 oxide glasses and dense films.", "g_per_cm3": 4.78}, "thermal_conductivity": {"method": "Calculated by the harmonic theory of Allen and Feldman, in r²SCAN+rVV10 without spin, by our plane-wave PAW DFT code. That relaxed the cell's atoms again at its volume, to 0.003 eV/Å, and found its force constants by perturbation theory, at 500 eV and Γ. They were interpolated to 4×4×4 wavevectors, with the long-ranged forces of the Born charges. A mode's diffusivity sums its couplings to the others by the heat flux, and we gave that sum's delta function a Gaussian's standard deviation of 1.1 meV, which is four spacings of the lower half of the modes. The modes have Bose–Einstein statistics, and the structure is frozen at every temperature. Anharmonicity, the long free paths of sound waves, any electrons' heat and a film's interfaces are left out.", "known_error": "It usually reads low, and it failed its check on films. For about 55 bulk oxide glasses at room temperature, it gave a median 0.8 of the measured value, and 0.65 to 1.1 for eight in ten. About a quarter of those were measured as diffusivities, which we multiplied by our own heat capacities. For 19 oxide and nitride films the median was 0.8 too, but that range was 0.5 to 1.6, and it predicted the changes between one laboratory's films no better than assuming none. In–Zn and In–Ga–Zn oxides read 0.45 to 0.75, and no oxide of Hf or Zr could be checked. Other temperatures are nearly unchecked, and the cold values can be much lower still, as Si₃N₄'s was at 100 K.", "at_300_k_w_per_m_k": 0.608, "along_x_y_and_z_at_300_k_w_per_m_k": [0.592, 0.628, 0.603], "by_temperature_w_per_m_k": {"100 K": 0.362, "150 K": 0.464, "200 K": 0.529, "250 K": 0.575, "300 K": 0.608, "400 K": 0.652, "500 K": 0.679, "600 K": 0.696}}, "dielectric_response": {"method": "Perturbation theory in r²SCAN+rVV10 by our DFT code, on a shifted 2×2×2 mesh, with the ions' part from the harmonic modes at Γ. One soft mode can dominate that part in a cell.", "known_error": "These weren't themselves checked against measurements. In 356 oxide cells both constants were a median 2% above those of a method in VASP, whose static constant erred by about 25% against measured oxides. That one was 1.6 to 1.8 times too high for five of nine films with much La or Zr, and only 0.4 to 0.6 of the four highest measured constants, those of Nb₂O₅, SrTa₂O₆, LaLuO₃ and a bismuth borate.", "electronic_dielectric_constant": 3.26, "static_dielectric_constant": 9.82, "mean_born_charges_e": {"O": -1.84, "Si": 3.22, "W": 5.03, "Zn": 2.19}}, "run_times": ["r²SCAN+rVV10 relaxation, perturbation theory with a field and Allen–Feldman sums in our DFT code (102 atoms): 541 s on 16 vCPUs (AMD EPYC)."]}